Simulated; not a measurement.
{"formula": "BaLa2CrN4", "space_group": "Cmcm", "property": "band gap", "method": {"name": "HSE06, without phonons or spin–orbit coupling", "program": "dft", "known_error": "In our tests on 44 magnetic insulators of 3d metals, HSE06 missed the measured gap, mostly an edge of absorption, by 0.7 eV on average, and was usually too wide."}, "notes": ["Whether the gap is direct is judged in the zone of the magnetic cell, which is twice as large as the crystal's primitive cell and folds its bands.", "HSE06 can open a false gap in a magnetic chalcogenide, pnictide or intermetallic compound of V, Cr, Fe, Co or Ni that is really a metal, or make a real gap far too wide: in one of our tests three times the measured one.", "The remaining notes are on the crystal's structure and ground state.", "r²SCAN can give a metal moments that are too large, or that the real one lacks, and can choose the wrong order."], "caution": "The crystal's structure or ground state is in some doubt; see the notes after the results.", "structure": {"cell": {"a": 3.608, "b": 12.629, "c": 12.374}, "sites": [["Ba", "4c", 0, 0.093, 0.25], ["La", "8f", 0, 0.3687, 0.0414], ["Cr", "4c", 0, 0.8216, 0.25], ["N", "4a", 0, 0, 0], ["N", "4c", 0, 0.3916, 0.25], ["N", "8f", 0, 0.2585, 0.6311]], "relaxed_in": "r²SCAN", "starting_structure": "a calculated one from the Alexandria database"}, "values": {"band_gap_eV": 0.31, "gap_type": "direct", "least_direct_gap_eV": 0.31}, "ground_state": {"method": "r²SCAN", "program": "dft", "energy_above_hull_meV_per_atom": 90, "band_gap_eV": 0.0, "magnetic_order": "antiferromagnetic"}, "notes_on_the_results": {"notes": ["The remaining notes are on the crystal's structure and ground state.", "The ground state's bands, in r²SCAN, touch or overlap only slightly, and that functional can close a real gap."]}, "run_times": {"this_property": ["HSE06 single point with band energies, 2 runs (32 atoms, 32 k-points, bands at 4 k-points, spin-polarised): 91 s to 1.9 min each on 32 vCPUs (AMD EPYC).", "PBEsol+U single point, 4 runs (32 atoms, 4 k-points, spin-polarised): 13 to 18 s each on 4 vCPUs (AMD EPYC), summing to 63 s.", "PBEsol+U search for the lowest filling of the orbitals (32 atoms, 4 k-points, spin-polarised, light settings): 6.2 min on 4 vCPUs (AMD EPYC).", "HSE06 single point (32 atoms, 32 k-points, spin-polarised): 61 s on 32 vCPUs (AMD EPYC).", "Together these used 2.8 vCPU-hours."]}}